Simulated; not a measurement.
{"formula": "La4Rh7Ga6", "space_group": "Im-3m", "property": "Bader charges", "method": {"name": "r²SCAN, with Bader's analysis of the density", "program": "our DFT code", "known_error": "In our tests on over 100 crystals, our DFT code's and VASP's mean charges of an element differed by 0.01 e in the median, and by about 0.3 e at most, in perchlorates, where our DFT code's match a calculation with all the electrons."}, "notes": ["A Bader charge is not an oxidation state: in a salt it's usually smaller, and in an alloy it also counts how the atoms share the space.", "Our own script averages the atoms' charges, and gives any maximum of the density on a bond between two like atoms of a non-metal or metalloid to those atoms.", "Electrons between the atoms, as in an electride, count as an atom's unless the density has a maximum there."], "structure": {"cell": {"a": 8.638}, "sites": [["La", "8c", 0.25, 0.25, 0.25], ["Rh", "2a", 0, 0, 0], ["Rh", "12d", 0.25, 0, 0.5], ["Ga", "12e", 0.3324, 0, 0]], "relaxed_in": "r²SCAN", "starting_structure": "a calculated one from the Alexandria database"}, "values": {"mean_charges_e": {"La": 1.52, "Rh": -0.86, "Ga": -0.01}, "mean_basin_volumes_Å3": {"La": 19.9, "Rh": 20.4, "Ga": 16.6}}, "ground_state": {"method": "r²SCAN", "program": "our DFT code", "energy_above_hull_meV_per_atom": 91, "magnetic_order": "none"}, "run_times": {"this_property": ["Our DFT code, r²SCAN single point with Bader charges (17 atoms, 7×7×7 k-mesh): 56 s on 4 vCPUs (Intel Xeon)."]}}